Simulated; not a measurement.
{"formula": "La2Ni3PdSn4", "space_group": "P-4m2", "property": "plasma frequency and Fermi velocity", "method": {"name": "r²SCAN", "program": "The DFT code and BoltzTraP2 26.3.1", "known_error": "In our tests on 28 metals, its plasma frequencies missed the measured ones by 13% in the median and were mostly too high, most of all in the magnets Fe and FeSn, at 1.7 and 2.6 times the measured."}, "notes": ["BoltzTraP2 interpolated the bands from 654 irreducible k-points. The sums over the Fermi surface are at 300 K, without spin–orbit coupling. The plasma frequency is Drude's, unscreened. All electrons are taken to have one mean free path λ, which isn't calculated. Correlations that make electrons heavier are left out."], "structure": {"cell": {"a": 4.511, "c": 10.261}, "sites": [["La", "2g", 0, 0.5, 0.2451], ["Ni", "1a", 0, 0, 0], ["Ni", "2g", 0, 0.5, 0.6224], ["Pd", "1b", 0.5, 0.5, 0], ["Sn", "1c", 0.5, 0.5, 0.5], ["Sn", "1d", 0, 0, 0.5], ["Sn", "2g", 0, 0.5, 0.8681]], "relaxed_in": "r²SCAN", "starting_structure": "a calculated one from the Alexandria database"}, "values": {"plasma_frequency_eV": 4.28, "rms_fermi_velocity_1e5_m_per_s": 4.95, "resistivity_times_mean_free_path_1e-16_ohm_m2": 13.8, "lowest_plasma_frequency_eV": 3.69, "highest_plasma_frequency_eV": 4.54, "resistivity_times_mean_free_path_along_best_axis_1e-16_ohm_m2": 12.2, "resistivity_times_mean_free_path_along_worst_axis_1e-16_ohm_m2": 19.0}, "ground_state": {"method": "r²SCAN", "program": "dft", "energy_above_hull_meV_per_atom": 12, "magnetic_order": "none"}, "notes_on_the_results": {"notes": ["The plasma frequency is 4.54 eV in the ab plane and 3.69 along c, with a root mean square of 4.28. On their own k-mesh, these sums have 0.60 states per eV and atom at the Fermi level.", "The resistivity times λ is 12.2 × 10⁻¹⁶ Ω m² in the ab plane and 19.0 along c, with a harmonic mean of 13.8."]}, "run_times": {"this_property": ["r²SCAN single point with band energies (10 atoms, 216 k-points, bands at 50 k-points): 33 s on 4 vCPUs (AMD EPYC).", "r²SCAN single point with band energies, 6 runs (10 atoms, 216 k-points): from 15 s (bands at 105 k-points) to 37 s (bands at 320 k-points) on 16 vCPUs (AMD EPYC), summing to 3.1 min.", "BoltzTraP2, band interpolation and Boltzmann transport, 4 runs (10 atoms, 7 bands): from 5 s (50 irreducible k-points) to 8 s (654 irreducible k-points) on 4 vCPUs (AMD EPYC), summing to 25 s.", "Together these used 54 vCPU-minutes."]}}